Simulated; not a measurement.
{"subject": "a clean grain boundary", "material": "Ir (fcc)", "boundary": "Σ3 (112)[1-10] symmetric tilt boundary", "method": "Plane-wave PAW DFT in our DFT code, at 0 K, without vibrations or spin–orbit coupling. The cell is a periodic bicrystal of 32 atoms, with two equivalent boundaries about 13 Å apart. r²SCAN relaxed its atoms (to 0.01 eV/Å, from a shaken start in place of the program's test for saddles) and its third vector, with the other two held at r²SCAN's bulk lattice. The boundary's energy is the bicrystal's excess over the perfect crystal, on the same k-points in the plane. The work of separation is the energy to part one boundary into two faces in the same repeat, so it has no plastic work and no larger reconstruction. The faces are as the cut leaves them, and may keep part of the boundary. r²SCAN relaxed the faces on a coarser mesh, and their energy is on the bicrystal's. The values in PBEsol and RPBE are single points on r²SCAN's structures, scaled evenly to each method's own bulk volume. The bicrystal's mesh has 192 k-points, a Gaussian smearing of 0.15 eV is extrapolated to none, and the smooth cutoff's middle is 570 eV in r²SCAN, 450 eV in PBEsol and 450 eV in RPBE. The search for lower electronic states was on for these energies.", "search": "Potentials only proposed the structures. 2,336 trials, many with annealing, varied the grains' slide and the boundary's number of atoms, in repeats of up to 5 coincidence cells. Most ran on the learned potential NEP89, and the learned potential PET-MAD ranked the best. The first two searches, which were independent, ended on the same energy. No other form came close on the potential, and r²SCAN relaxed this one. The cut is the weakest that the potential found among 16 flat and wavy ones.", "lab_check": "This sort missed its lab check, of clean boundaries in metals. The median of three of our higher-energy boundaries stood for a polycrystal. The energies were measured hot, and ours are at 0 K. Works of separation are unchecked.", "our_tests": "These are of samples from all our crystals. Of 62 boundaries searched again, about three times as long and from other seeds, 4 fell by 3 to 5% in energy and no other by over 1%. In 30, grains 1.7 times as thick changed the energy by 1.3% on average (at most 6.5%), and the excess volume by 0.03 Å (10% of its mean). Relaxing 13 again, with no symmetry and the program's own tolerances and test for saddles, left 12 within 0.5%, while one grain of the other transformed. On six, VASP's r²SCAN was within 3% of our DFT code's in the work of separation, and in the energy within 4%, or 0.003 J/m² for a twin of 0.02.", "geometry": {"relation": "The upper grain is the lower one turned by 180° about the boundary's normal.", "disorientation_deg": 60.0, "lower_grain's_directions": {"x": "[1-10]", "y": "[11-1]"}, "r²SCAN_lattice_constants_A": [3.845, 3.845, 3.845], "in_series": ["symmetric tilt about [1-10], at 70.5° (the tilt angle, which is 0° on (001))", "symmetric tilt about [-111], at 60.0° (the tilt angle, which is 0° on (110))", "the misorientation of the (111) twin, on other planes through [1-10], at 90.0° (the plane's inclination to (111))"]}, "boundary_energy_J_m2": {"r²SCAN": 0.97, "PBEsol": 1.089, "RPBE": 0.906}, "work_of_separation_J_m2": {"r²SCAN": 4.98, "PBEsol": 5.26, "RPBE": 4.06}, "agreement": "The methods agree on the sign of the boundary's energy, and span 19% of r²SCAN's value. The methods agree on the sign of the work of separation, and span 24% of r²SCAN's value.", "r²SCAN_form": {"about": "A bond joins atoms within 3.28 Å. An atom is disturbed if its nearest shells, of twelve or more atoms, lie, as a root mean square, over a tenth of the shortest bond from their places in either grain. A hole's radius is the distance from its middle to the nearest nucleus. Counts are for one boundary.", "excess_volume_A3_per_A2": 0.23, "repeat_in_coincidence_cells": 1, "repeat's_area_A2": 18.1, "the_boundary's_plane_is": "a glide plane", "disturbed_atoms_per_nm2": 33.1, "net_bonds_missing_per_nm2": 22.1, "bonds_cut_in_separation_per_nm2": 33.1, "shortest_distances_A": {"bicrystal": {"Ir–Ir": 2.62}, "bulk": {"Ir–Ir": 2.72}}, "roomiest_hole's_radius_A": {"bicrystal": 2.07, "bulk": 1.92}}, "r²SCAN_sites": {"about": "The 3 most disturbed of the boundary's unlike sites, and then the bulk's.", "columns": ["element", "height_over_the_boundary_A", "in_each_repeat", "bonds", "shortest_bond_A", "mean_bond_A", "voronoi_volume_A3", "bader_charge_e"], "rows": [["Ir", 0.54, 2, 10, 2.62, 2.69, 15.2, 0.01], ["Ir", 1.37, 2, 11, 2.62, 2.68, 14.3, -0.01], ["Ir", 2.01, 2, 11, 2.69, 2.73, 15.3, -0.01], ["Ir", "bulk", null, 12, 2.72, 2.72, 14.2, 0.0]]}, "r²SCAN_structure": {"about": "The relaxed bicrystal, in Cartesian Å. One boundary lies at z = 12.78, and the other at about 0.", "cell": [[2.719, 0.0, 0.0], [0.0, 6.66, 0.0], [0.0, 0.0, 25.569]], "atoms": ["Ir 2.04 1.61 0.54", "Ir 0.68 6.10 1.37", "Ir 2.04 3.86 2.01", "Ir 0.68 1.66 2.84", "Ir 2.04 6.10 3.70", "Ir 0.68 3.88 4.39", "Ir 2.04 1.67 5.22", "Ir 0.68 6.11 6.04", "Ir 2.04 3.88 6.75", "Ir 0.68 1.66 7.57", "Ir 2.04 6.11 8.39", "Ir 0.68 3.89 9.09", "Ir 2.04 1.67 9.94", "Ir 0.68 6.13 10.78", "Ir 2.04 3.89 11.41", "Ir 0.68 1.72 12.24", "Ir 0.68 5.05 13.32", "Ir 2.04 0.56 14.16", "Ir 0.68 2.80 14.79", "Ir 2.04 5.00 15.63", "Ir 0.68 0.56 16.48", "Ir 2.04 2.78 17.18", "Ir 0.68 4.99 18.00", "Ir 2.04 0.55 18.82", "Ir 0.68 2.78 19.53", "Ir 2.04 5.00 20.35", "Ir 0.68 0.55 21.18", "Ir 2.04 2.77 21.87", "Ir 0.68 4.99 22.73", "Ir 2.04 0.53 23.56", "Ir 0.68 2.77 24.19", "Ir 2.04 4.94 25.03"]}, "run_times": ["search for the boundary's low forms, on the learned potential NEP89 (in LAMMPS) and the learned potential PET-MAD, 2 runs: 422 to 619 s each on 16 vCPUs (AMD EPYC).", "r²SCAN relaxation of the bulk, in our DFT code (1 atoms): 14 s on 16 vCPUs (AMD EPYC).", "r²SCAN relaxation of one form of the boundary, with single points of it and of the perfect crystal, in our DFT code (32 atoms): 162 s on 8 vCPUs (AMD EPYC).", "search for the boundary's lowest vacancy and self-interstitial, on the search's potentials (128 atoms): 92 s on 16 vCPUs (AMD EPYC).", "r²SCAN relaxation of the boundary's supercell, in our DFT code, 2 runs (128 atoms): 44 to 168 s each on 16 vCPUs (AMD EPYC).", "search for the weakest cut, on the learned potential PET-MAD (32 atoms): 37 s on 16 vCPUs (AMD EPYC).", "r²SCAN relaxation and single point of the cleaved cell, in our DFT code (32 atoms): 394 s on 16 vCPUs (AMD EPYC).", "r²SCAN single points of the bicrystal and the perfect crystal, in our DFT code (32 atoms): 713 s on 16 vCPUs (AMD EPYC).", "PBEsol relaxation of the bulk, in our DFT code (1 atoms): 16 s on 16 vCPUs (AMD EPYC).", "PBEsol single points of the bicrystal and the perfect crystal, in our DFT code (32 atoms): 132 s on 8 vCPUs (AMD EPYC).", "PBEsol single point of the cleaved cell, in our DFT code (32 atoms): 208 s on 16 vCPUs (AMD EPYC).", "RPBE relaxation of the bulk, in our DFT code (1 atoms): 12 s on 16 vCPUs (AMD EPYC).", "RPBE single points of the bicrystal and the perfect crystal, in our DFT code (32 atoms): 137 s on 8 vCPUs (AMD EPYC).", "RPBE single point of the cleaved cell, in our DFT code (32 atoms): 157 s on 16 vCPUs (AMD EPYC)."]}